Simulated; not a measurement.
{"formula": "Ti2Ta3W2", "space_group": "C2/m", "property": "plasma frequency and Fermi velocity", "method": {"name": "r²SCAN", "program": "The DFT code and BoltzTraP2 26.3.1", "known_error": "In our tests on 28 metals, its plasma frequencies missed the measured ones by 13% in the median and were mostly too high, most of all in the magnets Fe and FeSn, at 1.7 and 2.6 times the measured."}, "notes": ["BoltzTraP2 interpolated the bands from 3596 irreducible k-points. The sums over the Fermi surface are at 300 K, without spin–orbit coupling. The plasma frequency is Drude's, unscreened. All electrons are taken to have one mean free path λ, which isn't calculated. Correlations that make electrons heavier are left out."], "values": {"plasma_frequency_eV": 4.81, "rms_fermi_velocity_1e5_m_per_s": 3.62, "resistivity_times_mean_free_path_1e-16_ohm_m2": 8.26, "lowest_plasma_frequency_eV": 3.64, "highest_plasma_frequency_eV": 5.86, "resistivity_times_mean_free_path_along_best_axis_1e-16_ohm_m2": 5.56, "resistivity_times_mean_free_path_along_worst_axis_1e-16_ohm_m2": 13.9}, "structure": {"cell": {"a": 10.205, "b": 3.238, "c": 7.309, "beta": 99.21}, "sites": [["Ti", "4i", 0.4184, 0, 0.2911], ["Ta", "2a", 0, 0, 0], ["Ta", "4i", 0.1453, 0, 0.4125], ["W", "4i", 0.2866, 0, 0.8664]], "relaxed_in": "r²SCAN", "starting_structure": "a calculated one from the Alexandria database"}, "ground_state": {"method": "r²SCAN", "program": "dft", "energy_above_hull_meV_per_atom": 69, "magnetic_order": "none"}, "notes_on_the_results": {"notes": ["The plasma frequency is 5.86 eV along b, 4.66 at 4° from c and 3.64 at 4° from the normal to the bc plane, with a root mean square of 4.81. On their own k-mesh, these sums have 1.15 states per eV and atom at the Fermi level.", "The resistivity times λ is 5.56 × 10⁻¹⁶ Ω m² along b, 8.98 at 5° from c and 13.9 at 5° from the normal to the bc plane, with a harmonic mean of 8.26."]}, "run_times": {"this_property": ["r²SCAN single point with band energies, 8 runs (7 atoms, 384 k-points): from 10 s (bands at 208 k-points) to 28 s (bands at 1,411 k-points) on 16 vCPUs (AMD EPYC), summing to 2.2 min.", "BoltzTraP2, band interpolation and Boltzmann transport, 3 runs (7 atoms): from 7 s (9 bands, 208 irreducible k-points) to 15 s (10 bands, 1,411 irreducible k-points) on 4 vCPUs (AMD EPYC), summing to 30 s.", "BoltzTraP2, band interpolation and Boltzmann transport (7 atoms, 10 bands, 3,596 irreducible k-points): 46 s on 32 vCPUs (AMD EPYC).", "Together these used 62 vCPU-minutes."]}}